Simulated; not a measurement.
{"formula": "Ba2PdPtIn4", "space_group": "Amm2", "property": "electron–phonon coupling and superconductivity", "method": {"name": "Harmonic phonons and their coupling to the electrons by linear response in PBEsol, with spin–orbit coupling, and then the isotropic Eliashberg equations, with an assumed μ* of 0.13, the conventional value (arXiv:cond-mat/9604124), which we take at the phonons' root mean square energy", "program": "dft", "known_error": "In our tests on 11 heavy superconductors it gave 0.4 to 3.4 times the measured transition temperatures, and typically 0.8 times."}, "notes": ["The mesh of phonons stands for a supercell 11 Å wide. The electrons' smearing of 0.4 eV, with which the phonons were calculated, can hide a weak charge-density wave. For the sums over the Fermi surface, the phonons and their coupling were interpolated onto a much denser mesh.", "A transition temperature of zero means that none was found down to 0.1 K.", "It's in PBEsol since we don't run r²SCAN's linear response with spin–orbit coupling."], "caution": "Some of these results are doubtful; see the notes after them.", "structure": {"cell": {"a": 8.077, "b": 4.546, "c": 11.853}, "sites": [["Ba", "2a", 0, 0, 0], ["Ba", "2b", 0.5, 0, 0.0973], ["Pd", "2a", 0, 0, 0.2722], ["Pt", "2b", 0.5, 0, 0.8229], ["In", "4c", 0.1933, 0, 0.7152], ["In", "4c", 0.3075, 0, 0.3804]], "relaxed_in": "r²SCAN", "starting_structure": "a calculated one from the Open Quantum Materials Database"}, "values": {"electron_phonon_coupling_lambda": 0.33, "lambda_by_the_element_that_moves": {"Ba": 0.1, "Pd": 0.04, "Pt": 0.05, "In": 0.15}, "three_lowest_branches_share_of_lambda_percent": 28, "most_strongly_coupled_share_of_the_zone_that_gives_half_of_lambda_percent": 46, "superconducting_temperature_K": 0.0, "superconducting_temperature_at_other_mu_star_K": {"0.10": 0, "0.16": 0}, "superconducting_temperature_anisotropic_K": 0.0, "sommerfeld_coefficient_with_phonon_enhancement_mJ_per_K2_per_mol_of_formula_units": 9.9, "states_of_both_spins_at_fermi_level_per_eV_per_atom": 0.39, "plasma_energy_eV": 3.7, "root_mean_square_fermi_speed_1e6_m_per_s": 0.58, "coupling_weighted_logarithmic_mean_phonon_energy_meV": 8.6, "coupling_weighted_root_mean_square_phonon_energy_meV": 10, "lambda_times_mean_square_phonon_energy_meV2": 35, "phonon_energy_below_which_half_of_lambda_lies_meV": 8.9, "highest_phonon_energy_meV": 20}, "ground_state": {"method": "r²SCAN", "program": "dft", "energy_above_hull_meV_per_atom": 3, "magnetic_order": "none"}, "notes_on_the_results": {"notes": ["The values aren't for the structure given, but for the one to which it relaxes again in PBEsol without spin–orbit coupling, where its volume is 5.1% smaller and its cell's proportions change by 4%.", "With an eighth of the points on the mesh for the Fermi surface, λ comes out within 1%. The full mesh's density of states is within 3% of the converged one. The phonons' own mesh wasn't refined. At q = (0, 0, 1), q = (0, 0.5, 0.5), q = (0.5, 0, 0) and q = (0.5, 0.5, 0.5) in the reciprocal axes of the cell that is given, where a distortion would double the primitive cell, the phonons are merely interpolated, so an instability there could be missed."]}, "run_times": {"this_property": ["PBEsol single point, 2 runs (8 atoms): 7 s (48 k-points) and 35 s (480 k-points) on 4 vCPUs (Intel Xeon).", "PBEsol relaxation (8 atoms, 192 k-points, 6 steps): 40 s on 4 vCPUs (Intel Xeon).", "PBEsol relaxation (8 atoms, 480 k-points, 5 steps): 29 s on 16 vCPUs (Intel Xeon).", "PBEsol+SOC DFPT electron–phonon coupling with its ground state, Boltzmann resistivity and Eliashberg equations (8 atoms, 162 k-points, 6-point q-mesh, 3,072-point fine k- and q-mesh): 3.0 h on 60 vCPUs (Intel Xeon).", "Together these used 181 vCPU-hours."]}}